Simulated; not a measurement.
{"formula": "SrAg2MgF6", "space_group": "P2_1/c", "property": "Bader charges", "method": {"name": "r²SCAN, with Bader's analysis of the density", "program": "our DFT code", "known_error": "In our tests on over 100 crystals, our DFT code's and VASP's mean charges of an element differed by 0.01 e in the median, and by about 0.3 e at most, in perchlorates, where our DFT code's match a calculation with all the electrons."}, "notes": ["A Bader charge is not an oxidation state: in a salt it's usually smaller, and in an alloy it also counts how the atoms share the space.", "Our own script averages the atoms' charges, and gives any maximum of the density on a bond between two like atoms of a non-metal or metalloid to those atoms.", "The remaining notes are on the crystal's structure and ground state.", "r²SCAN puts Cu's and Ag's filled d levels too high, so such a compound's gap is typically 1 to 2 eV too narrow, and can close."], "structure": {"cell": {"a": 5.778, "b": 5.971, "c": 10.028, "beta": 124.09}, "sites": [["Ag", "4e", 0.2703, 0.0556, 0.7509], ["Sr", "2a", 0, 0, 0], ["Mg", "2d", 0.5, 0, 0.5], ["F", "4e", 0.1578, 0.0559, 0.2779], ["F", "4e", 0.2839, 0.6774, 0.0599], ["F", "4e", 0.4027, 0.2238, 0.0712]], "relaxed_in": "r²SCAN", "starting_structure": "a calculated one from the Alexandria database"}, "values": {"mean_charges_e": {"Ag": 0.76, "Sr": 1.7, "Mg": 1.79, "F": -0.84}, "mean_basin_volumes_Å3": {"Ag": 19.3, "Sr": 16.3, "Mg": 4.5, "F": 14.0}}, "ground_state": {"method": "r²SCAN", "program": "our DFT code", "energy_above_hull_meV_per_atom": 65, "magnetic_order": "none"}, "run_times": {"this_property": ["Our DFT code, r²SCAN single point with Bader charges (20 atoms, 140 k-points): 12 s on 16 vCPUs (AMD EPYC)."]}}